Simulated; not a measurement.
{"formula": "K3NiO2", "space_group": "P4_12_12", "property": "phonon spectrum", "method": {"name": "harmonic phonons by finite displacements in r²SCAN", "program": "Our DFT code for the forces and phonopy 4.13 for the interpolation, with our own scripts for the force constants and sums", "known_error": "In our tests of r²SCAN, 11 of 136 crystals with a measured structure had an imaginary mode, and in 7 crystals whose lowest mode was at 20i to 73i cm⁻¹, VASP's lay within 9 cm⁻¹ of it."}, "notes": ["The force constants are from frozen waves at 6 distinct wavevectors, on a superlattice that is at least 12 Å across.", "The LO–TO splitting is from Born charges and ε∞ found by perturbation theory in our DFT code with PBEsol+U, on the crystal as relaxed in PBEsol+U, with a U of 6.2 eV on Ni, so the longitudinal modes and the highest frequency are less sure than the rest.", "The optical frequencies at Γ are without the shift of the longitudinal modes.", "The zone's boundary is listed only where a wave doubles the cell.", "The dispersion's lines are in the reciprocal axes of the conventional cell, and run from Γ up to the wave that doubles the primitive cell. A point with * is interpolated, which is least sure for the lowest branches, and can make a real mode imaginary. At ζ = 0 the longitudinal modes have their shift for that direction.", "A negative frequency is an imaginary one.", "The remaining notes are on the crystal's structure and ground state.", "r²SCAN can choose the wrong magnetic order, or give one to a crystal that really has none."], "caution": "Some of these results are doubtful; see the notes after them.", "values": {"has_imaginary_modes": true, "most_imaginary_frequency_cm-1": -14, "most_imaginary_at": "M", "highest_frequency_cm-1": 715, "optical_frequencies_at_gamma_cm-1": [29, 35, 51, 55, 57, 57, 59, 59, 62, 64, 66, 68, 97, 97, 100, 100, 104, 115, 115, 117, 117, 117, 119, 126, 130, 134, 135, 135, 136, 136, 140, 140, 145, 146, 146, 148, 153, 153, 156, 156, 158, 161, 166, 166, 181, 190, 205, 206, 206, 213, 215, 215, 218, 225, 236, 246, 246, 275, 276, 276, 276, 648, 657, 657, 667, 675, 676, 677, 677], "highest_longitudinal_frequency_at_gamma_cm-1": 713, "frequencies_at_zone_boundary_cm-1": {"M": [-14, -14, 29, 29, 58, 58, 64, 64, 74, 74, 79, 79, 85, 85, 90, 90, 91, 91, 94, 94, 98, 98, 101, 101, 111, 111, 116, 116, 133, 133, 138, 138, 145, 145, 147, 147, 153, 153, 158, 158, 161, 161, 161, 161, 173, 173, 182, 182, 184, 184, 199, 199, 201, 201, 201, 201, 217, 217, 219, 219, 285, 285, 286, 286, 663, 663, 668, 668, 679, 679, 684, 684], "A": [18, 18, 18, 18, 60, 60, 60, 60, 78, 78, 78, 78, 86, 86, 86, 86, 94, 94, 94, 94, 101, 101, 101, 101, 114, 114, 114, 114, 129, 129, 129, 129, 148, 148, 148, 148, 155, 155, 155, 155, 161, 161, 161, 161, 182, 182, 182, 182, 189, 189, 189, 189, 201, 201, 201, 201, 218, 218, 218, 218, 286, 286, 286, 286, 666, 666, 666, 666, 682, 682, 682, 682], "Z": [20, 20, 22, 22, 40, 40, 51, 51, 55, 55, 61, 61, 80, 80, 83, 83, 86, 86, 113, 113, 116, 116, 120, 120, 121, 121, 127, 127, 127, 127, 138, 138, 138, 138, 145, 145, 150, 150, 153, 153, 158, 158, 159, 159, 167, 167, 173, 173, 192, 192, 211, 211, 214, 214, 228, 228, 233, 233, 255, 255, 276, 276, 276, 276, 650, 650, 664, 664, 676, 676, 677, 677], "R": [24, 24, 42, 42, 46, 46, 48, 48, 69, 69, 71, 71, 90, 90, 94, 94, 107, 107, 114, 114, 117, 117, 120, 120, 128, 128, 130, 130, 136, 136, 138, 138, 139, 139, 142, 142, 151, 151, 157, 157, 158, 158, 160, 160, 170, 170, 178, 178, 190, 190, 195, 195, 207, 207, 208, 208, 218, 218, 224, 224, 281, 281, 281, 281, 650, 650, 653, 653, 701, 701, 703, 703], "X": [24, 24, 39, 39, 46, 46, 47, 47, 64, 64, 77, 77, 94, 94, 96, 96, 103, 103, 113, 113, 117, 117, 122, 122, 126, 126, 130, 130, 136, 136, 136, 136, 141, 141, 145, 145, 148, 148, 154, 154, 159, 159, 164, 164, 170, 170, 176, 176, 189, 189, 196, 196, 206, 206, 211, 211, 215, 215, 224, 224, 280, 280, 283, 283, 650, 650, 653, 653, 697, 697, 708, 708]}, "dispersion_cm-1": {"(ζ, 0, 0)": {"ζ = 0": [0, 0, 0, 29, 35, 51, 55, 57, 59, 59, 62, 64, 66, 67, 68, 97, 97, 100, 100, 104, 115, 115, 117, 117, 117, 119, 126, 130, 134, 135, 135, 136, 137, 140, 142, 145, 146, 146, 148, 153, 156, 156, 158, 161, 165, 166, 178, 181, 190, 205, 206, 207, 213, 215, 218, 225, 226, 236, 246, 248, 275, 276, 276, 295, 648, 657, 657, 667, 675, 676, 677, 713], "ζ = 1/4*": [18, 35, 37, 39, 43, 45, 47, 55, 56, 67, 67, 76, 77, 78, 84, 96, 104, 106, 109, 110, 111, 113, 116, 116, 120, 123, 126, 127, 131, 134, 136, 136, 138, 142, 146, 148, 148, 149, 149, 151, 156, 160, 162, 163, 171, 171, 172, 177, 195, 195, 201, 201, 207, 210, 213, 215, 222, 228, 234, 238, 278, 279, 279, 290, 649, 653, 653, 657, 688, 688, 693, 713], "ζ = 1/2": [24, 24, 39, 39, 46, 46, 47, 47, 64, 64, 77, 77, 94, 94, 96, 96, 103, 103, 113, 113, 117, 117, 122, 122, 126, 126, 130, 130, 136, 136, 136, 136, 141, 141, 145, 145, 148, 148, 154, 154, 159, 159, 164, 164, 170, 170, 176, 176, 189, 189, 196, 196, 206, 206, 211, 211, 215, 215, 224, 224, 280, 280, 283, 283, 650, 650, 653, 653, 697, 697, 708, 708]}, "(ζ, ζ, 0)": {"ζ = 0": [0, 0, 0, 29, 35, 51, 55, 57, 59, 59, 62, 64, 66, 67, 68, 97, 97, 100, 100, 104, 115, 115, 117, 117, 117, 119, 126, 130, 134, 135, 135, 136, 137, 140, 142, 145, 146, 146, 148, 153, 156, 156, 158, 161, 165, 166, 178, 181, 190, 205, 206, 207, 213, 215, 218, 225, 226, 236, 246, 248, 275, 276, 276, 295, 648, 657, 657, 667, 675, 676, 677, 713], "ζ = 1/4*": [22, 30, 32, 40, 46, 47, 50, 52, 55, 63, 68, 74, 85, 91, 93, 98, 101, 101, 105, 106, 111, 112, 117, 118, 121, 124, 125, 125, 129, 130, 134, 137, 139, 140, 144, 145, 148, 151, 154, 156, 157, 162, 164, 168, 168, 173, 180, 186, 187, 192, 194, 201, 203, 207, 207, 211, 217, 222, 223, 228, 280, 280, 283, 290, 650, 650, 662, 667, 679, 682, 697, 712], "ζ = 1/2": [-14, -14, 29, 29, 58, 58, 64, 64, 74, 74, 79, 79, 85, 85, 90, 90, 91, 91, 94, 94, 98, 98, 101, 101, 111, 111, 116, 116, 133, 133, 138, 138, 145, 145, 147, 147, 153, 153, 158, 158, 161, 161, 161, 161, 173, 173, 182, 182, 184, 184, 199, 199, 201, 201, 201, 201, 217, 217, 219, 219, 285, 285, 286, 286, 663, 663, 668, 668, 679, 679, 684, 684]}, "(0, 0, ζ)": {"ζ = 0": [0, 0, 0, 29, 35, 51, 56, 57, 57, 59, 59, 62, 64, 66, 86, 97, 97, 100, 100, 104, 115, 115, 117, 117, 119, 123, 126, 134, 135, 135, 136, 136, 136, 140, 140, 146, 146, 148, 153, 153, 156, 156, 158, 161, 162, 166, 166, 181, 190, 206, 206, 210, 213, 215, 215, 225, 236, 246, 246, 271, 275, 276, 276, 276, 648, 657, 657, 667, 675, 677, 677, 677], "ζ = 1/4*": [11, 11, 20, 26, 33, 51, 52, 53, 54, 59, 59, 62, 70, 73, 86, 89, 92, 92, 106, 110, 116, 117, 118, 119, 120, 122, 124, 127, 132, 133, 136, 136, 139, 140, 143, 145, 148, 150, 152, 153, 157, 158, 158, 161, 164, 168, 168, 179, 190, 197, 210, 211, 213, 214, 219, 227, 234, 242, 248, 266, 275, 276, 276, 276, 649, 653, 660, 666, 676, 677, 677, 678], "ζ = 1/2": [20, 20, 22, 22, 40, 40, 51, 51, 55, 55, 61, 61, 80, 80, 83, 83, 86, 86, 113, 113, 116, 116, 120, 120, 121, 121, 127, 127, 127, 127, 138, 138, 138, 138, 145, 145, 150, 150, 153, 153, 158, 158, 159, 159, 167, 167, 173, 173, 192, 192, 211, 211, 214, 214, 228, 228, 233, 233, 255, 255, 276, 276, 276, 276, 650, 650, 664, 664, 676, 676, 677, 677]}}, "density_of_states": {"bin_width_cm-1": 40, "percent_of_modes": [5, 12, 17, 25, 14, 11, 2, 4, 0, 0, 0, 0, 0, 0, 0, 0, 6, 5], "percent_imaginary": 0.1}, "mean_frequency_cm-1": null, "zero_point_energy_meV_per_atom": null, "vibrational_entropy_J_per_K_mol_atoms": null, "isochoric_heat_capacity_J_per_K_mol_atoms": null}, "structure": {"cell": {"a": 6.022, "c": 13.744}, "sites": [["K", "4a", 0.0568, 0.0568, 0], ["K", "8b", 0.0232, 0.4771, 0.6247], ["Ni", "4a", 0.5041, 0.5041, 0], ["O", "8b", 0.1987, 0.2116, 0.2382]], "relaxed_in": "r²SCAN", "starting_structure": "a measured one from the Crystallography Open Database"}, "ground_state": {"method": "r²SCAN", "program": "our DFT code", "energy_above_hull_meV_per_atom": 0, "magnetic_order": "ferromagnetic", "kind_of_order_is_decided_in_this_method": false}, "notes_on_the_results": {"notes": ["There are imaginary modes at 1 of the 6 wavevectors that were calculated. The lowest calculated mode is 14i cm⁻¹ at M. It has 92% of its kinetic energy on K. K moves furthest. So the crystal would probably distort at 0 K, unless zero-point motion prevents it. Heat can make such a structure stable, which harmonic phonons can't show.", "The sums over the modes don't count as values, since they need every mode to be real. With every imaginary mode taken as a real one of the same size, the sums over the zone give a mean frequency of 200 cm⁻¹, a zero-point energy of 37.2 meV per atom, and at 298 K an entropy of 34.9 and a heat capacity of 22.4 J/(K·mol of atoms). The lowest gap in the spectrum runs from 295 to 648 cm⁻¹.", "The forces are those of its calculated ferromagnetic order at 0 K.", "The remaining notes are on the crystal's structure and ground state.", "The magnetic order is undecided, since the lowest states are too close to rank with confidence.", "The gap depends on the order: in r²SCAN and on the same k-points, another state, with opposed spins and no net moment, has a gap that is 0.08 eV wider.", "Without a U, the gap in r²SCAN of a compound with moments on an open d shell can be several times too narrow."]}, "run_times": {"this_property": ["Our DFT code, r²SCAN single point, 85 runs (spin-polarised): from 27 s (24 atoms, 128 k-points) to 11 min (48 atoms, 64 k-points) on 16 vCPUs, summing to 8.6 h.", "Our DFT code, PBEsol+U single point, 2 runs (24 atoms, spin-polarised): 17 s (18 k-points) and 62 s (72 k-points) on 4 vCPUs (AMD EPYC).", "Our DFT code, PBEsol+U relaxation (24 atoms, 18 k-points, spin-polarised, 6 steps): 10 s on 16 vCPUs (AMD EPYC).", "Our DFT code, PBEsol+U single point with band energies (24 atoms, 72 k-points, bands at 30 k-points, spin-polarised): 32 s on 16 vCPUs (AMD EPYC).", "Our DFT code, PBEsol+U single point with band energies (24 atoms, 72 k-points, bands at 3 k-points, spin-polarised): 56 s on 4 vCPUs (AMD EPYC).", "Our DFT code, PBEsol+U DFPT permittivity and Born charges with their ground state (24 atoms, 32 k-points, 128-point k-mesh for the field's response in a reduced basis, spin-polarised): 6.4 min on 16 vCPUs (AMD EPYC).", "phonopy, phonon spectrum and thermal properties from given force constants (24 atoms): 3 s on 4 vCPUs (AMD EPYC).", "phonopy, phonon density of states from given force constants (24 atoms): 3 s on 4 vCPUs (AMD EPYC).", "phonopy, phonon dispersion from given force constants (24 atoms): 2 s on 4 vCPUs (AMD EPYC).", "Together these used 140 vCPU-hours."]}}